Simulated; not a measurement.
{"formula": "LiMgAlF6", "space_group": "P321", "property": "piezoelectric response", "method": {"name": "r²SCAN, from the Berry phases and stresses of strained cells, the Born charges and the vibrations at Γ, at 0 K", "program": "dft", "known_error": "In our tests of r²SCAN on three crystals like wurtzite, d₃₃ was 2 to 20% from the measured one, and a soft crystal's coefficients, or those whose electrons' and atoms' parts largely cancel, can be much further off."}, "notes": ["The coefficients are the independent ones of one domain, in Voigt's notation, with x along a and y in the plane of a and b. e is for a held strain, and d for a free crystal. Both change sign in the inverted crystal.", "The remaining notes are on the crystal's structure and ground state.", "The gap of a halide in r²SCAN is typically 25 to 35% too narrow, by our tests."], "structure": {"cell": {"a": 8.298, "c": 4.508}, "sites": [["Li", "3e", 0.298, 0, 0], ["Mg", "3f", 0.6404, 0, 0.5], ["Al", "1b", 0, 0, 0.5], ["Al", "2d", "1/3", "2/3", 0.0048], ["F", "6g", 0.0959, 0.8862, 0.2801], ["F", "6g", 0.1268, 0.5516, 0.2332], ["F", "6g", 0.2189, 0.7595, 0.7784]], "relaxed_in": "r²SCAN", "starting_structure": "a calculated one from the Materials Project"}, "values": {"largest_longitudinal_e_C_per_m2": 0.02, "largest_longitudinal_d_pC_per_N": 0.4, "largest_shear_d_pC_per_N": 2.3, "size_of_hydrostatic_d_pC_per_N": 0.0, "largest_longitudinal_g_mV_m_per_N": 8.0, "largest_thickness_coupling_k2_percent": 0.0, "largest_shear_thickness_coupling_k2_percent": 0.2, "largest_clamped_film_e31f_C_per_m2": 0.14, "largest_harvesting_figure_GPa": 0.39, "e_C_per_m2": {"e11": 0.02, "e14": -0.12}, "d_pC_per_N": {"d11": 0.4, "d14": -2.3}, "elastic_constants_GPa": {"C11": 159, "C12": 53.7, "C13": 56.8, "C33": 129, "C44": 55.2, "C14": 8.2}}, "ground_state": {"method": "r²SCAN", "program": "dft", "energy_above_hull_meV_per_atom": 0, "magnetic_order": "none"}, "notes_on_the_results": {"notes": ["The longitudinal e is largest in size along a, at +0.02 C/m². Of that, −0.01 comes from the electrons with the atoms held, and +0.03 from the atoms' shifts.", "A plate's most nearly longitudinal thickness vibration has a coupling k² of under 0.1%, however the plate is cut. A shear thickness vibration's k² is up to 0.2%, with the normal along (x, y, z) = (0.00, −0.77, 0.64). Its motion is along (x, y, z) = (1.00, 0.00, 0.00), with an e of 0.07 C/m² in size and a stiffness at zero field of 45.6 GPa. The static permittivity along that normal is 5.6.", "In a film that its substrate holds in the plane, the transverse coefficient e₃₁,f, which is the charge on its faces for a stretch in the plane, is up to 0.14 C/m² in size, with the film's normal along a. With that normal, e₃₁,f is −0.14 C/m² for a stretch along (x, y, z) = (0.00, 0.74, 0.67), against +0.10 for one across that. Of the −0.14, −0.01 comes from the electrons with the atoms held, and −0.13 from the atoms' shifts, to which the vibration at 352 cm⁻¹ (49% F and 39% Li, by kinetic energy) gives −0.18. The harvesting figure e₃₁,f²/ε is up to 0.39 GPa, with the normal along a, where the film's relative permittivity is 5.7.", "In size, the largest longitudinal d is 0.4 pC/N, along a. The largest voltage coefficient g of a plate with electrodes on its faces, which is d over the free crystal's permittivity, both along its normal, is 8.0 mV m/N, along a. The largest shear coefficient of any cut is 2.3 pC/N in size, with the field along (x, y, z) = (0.00, 0.98, 0.17), and the shear in the plane normal to the field. The crystal isn't polar, so an equal pressure on all sides gives no polarisation."]}, "run_times": {"this_property": ["r²SCAN DFPT Γ-point phonons, permittivity and Born charges with their ground state (27 atoms, 36 k-points, further k-points of its own for the field's response): 61 s on 16 vCPUs (AMD EPYC).", "r²SCAN single point with Berry-phase polarisation, 5 runs (27 atoms, 54 k-points): 21 to 29 s each on 4 vCPUs (AMD EPYC), summing to 1.9 min.", "Together these used 24 vCPU-minutes."]}}